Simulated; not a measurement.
{"formula": "BaAu2AlGe", "space_group": "P4/nmm", "property": "electric field gradients and quadrupole couplings", "method": {"name": "r²SCAN", "program": "dft", "known_error": "In our tests on 74 crystals, 83 quadrupole couplings of various elements lay typically 10% from the measured ones, and within 25% four times in five, though small ones can be far off."}, "notes": ["Spin–orbit coupling is left out, which can move the gradients at and beside Au. In our tests it moved some heavy elements' by next to nothing, and Bi's in Bi₂Se₃ by over half."], "caution": "Some of these results are doubtful; see the notes after them.", "values": {"sites": null}, "structure": {"origin_choice": 2, "cell": {"a": 4.579, "c": 10.793}, "sites": [["Ba", "2c", 0.25, 0.25, 0.2422], ["Au", "2a", 0.75, 0.25, 0], ["Au", "2c", 0.25, 0.25, 0.6189], ["Al", "2b", 0.75, 0.25, 0.5], ["Ge", "2c", 0.25, 0.25, 0.8693]], "relaxed_in": "r²SCAN", "starting_structure": "a calculated one from the Open Quantum Materials Database"}, "ground_state": {"method": "r²SCAN", "program": "dft", "energy_above_hull_meV_per_atom": 62, "magnetic_order": "none"}, "notes_on_the_results": {"notes": ["The gradients are for atoms at rest. Vzz is the tensor's principal value of largest size, in 10²¹ V/m², and η its asymmetry. C_Q is the size of eQVzz/h, for ¹⁹⁷Au, which has spin 3/2 and Q = +547 mb (Stone, IAEA, INDC(NDS)-0833, 2021). A site's number counts its element's sites in the structure's order. None is given as a value, since a gradient at Au didn't settle.", "The gradient at Au1 didn't settle, since its Vzz of about +0.39 changes by 0.29 on a coarser mesh of k-points.", "At Au2, Vzz = +3.97 along c (towards a neighbouring Ge) and η = 0, so ¹⁹⁷Au has C_Q = 52.4 MHz and its NQR line at 26.2 MHz.", "By Löwdin's projections, Au2's d orbitals hold 9.56 electrons, and dxy + dx²−y² − (dxz + dyz)/2 − dz² is −0.01, with z along the axis of Vzz. These counts move charge from anions to cations, so they compare only between sites with like neighbours, and to about 0.03 electron. A positive imbalance makes Vzz more positive, but uneven p orbitals, which aren't counted, often outweigh it.", "Vzz at other sites: Ba +2.13, Al −0.06, Ge +4.01.", "At another element's site that isn't called unsure, a coarser mesh of k-points may change the gradient by up to a quarter, or by 0.04 × 10²¹ V/m² where it is small."]}, "run_times": {"this_property": ["r²SCAN single point with electric field gradients (10 atoms, 1,690 k-points, 800 eV cutoff): 52 s on 16 vCPUs (AMD EPYC).", "r²SCAN single point with electric field gradients (10 atoms, 784 k-points, 800 eV cutoff): 1.9 min on 4 vCPUs (AMD EPYC).", "r²SCAN single point (10 atoms, 384 k-points): 28 s on 4 vCPUs (AMD EPYC).", "Together these used 23 vCPU-minutes."]}}